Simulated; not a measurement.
{"formula": "LaAu2(SO4)4", "space_group": "C2/m", "property": "surface energy and band edges", "of": {"face": "(1 0 0)", "termination": "2 O, with 2 O at 1.10 Å beneath it as cut"}, "method": {"name": "r²SCAN on a slab, with HSE06 for the band edges that are marked so", "program": "dft", "known_error": "Magnets with a gap are untested, and on ten faces of other crystals ionisation energies were on average 0.8 eV too low in r²SCAN and 0.4 eV off in HSE06, and up to 1.7 and 1.1 too low."}, "notes": ["The slab was started in the crystal's magnetic order, and no other was tried at the face.", "The band edges are the crystal's own, and leave out the face's states in the gap.", "The moments are sizes, for each element's outermost atoms, however deep those lie. Each is within a sphere whose radius is about 0.4 of its atom's shortest bond, so a change in that bond at the face changes the value by that alone.", "The cut isn't flat, but goes round some atoms.", "The cut breaks 5.1 La–O (2.52 Å) bonds per nm², for the two new faces together.", "The slab's atoms weren't shaken in DFT, so any distortion that orders the orbitals at the face may have been missed. In our tests with a U on six faces whose ions have a choice of orbitals, shaking lowered two surface energies, by 12 and 23%.", "The slab is bare and stoichiometric. A learned potential (PET-OMat) chose its cut and starting positions, from which r²SCAN relaxed it, with its middle held. A reconstruction may have been missed.", "The values leave out spin–orbit coupling.", "The remaining notes are on the crystal's structure and ground state.", "r²SCAN can choose the wrong magnetic order, or give one to a crystal that really has none."], "caution": "Some of these results are doubtful; see the notes after them.", "structure": {"cell": {"a": 9.143, "b": 9.056, "c": 8.73, "beta": 108.98}, "sites": [["La", "2a", 0, 0, 0], ["Au", "2c", 0, 0, 0.5], ["Au", "2d", 0, 0.5, 0.5], ["S", "8j", 0.1683, 0.2519, 0.736], ["O", "8j", 0.0246, 0.3502, 0.675], ["O", "8j", 0.1397, 0.1632, 0.8626], ["O", "8j", 0.1795, 0.1589, 0.6001], ["O", "8j", 0.1934, 0.1572, 0.207]], "relaxed_in": "r²SCAN", "starting_structure": "a guess, made by putting other elements into another crystal's structure, and relaxing or resizing it with learned potentials", "slab": {"atoms": 115, "thickness_A": 21.6, "surface_cell": {"a": 9.06, "b": 8.73, "gamma": 90.0}}}, "values": {"surface_energy_J_per_m2": 0.33, "ionisation_energy_eV": 7.66, "electron_affinity_eV": 6.81, "ionisation_energy_hse06_eV": 8.49, "electron_affinity_hse06_eV": 6.45, "gap_at_face_eV": 0.4, "filled_surface_states_above_valence_top_eV": 0.46, "tensile_surface_stress_averaged_over_directions_N_per_m": -0.1, "outer_atoms_move_out_from_slab_middle_A": {"O": 0.01}, "moment_within_spheres_of_topmost_atoms_μB": {"Au": {"least": 0, "greatest": 0.47}}, "their_moment_within_spheres_in_the_crystal_μB": {"Au": {"least": 0, "greatest": 0.52}}}, "ground_state": {"method": "r²SCAN", "program": "dft", "energy_above_hull_meV_per_atom": 3, "magnetic_order": "ferromagnetic", "kind_of_order_is_decided_in_this_method": false}, "notes_on_the_results": {"notes": ["The gap at the face isn't converged with thickness: a thinner slab's is at most 0.00 eV.", "HSE06 was run on a mesh that is coarse for a slab with no gap, so its band edges are less sure.", "The surface stress isn't converged with thickness: a thinner slab gives -0.4 N/m.", "The remaining notes are on the crystal's structure and ground state.", "The magnetic order is undecided, since the lowest states are too close to rank with confidence.", "The gap depends on the order: in r²SCAN and on the same k-points, another state, with opposed spins and no net moment, has a gap that is 0.05 eV wider.", "Without a U, the gap in r²SCAN of a compound with moments on an open d shell can be several times too narrow."]}, "run_times": {"this_property": ["The learned potential PET-OMat, first guess at the structure, which DFT may not use (23 atoms): 14 s on 4 vCPUs (AMD EPYC).", "The learned potential PET-OMat, screening and relaxations of candidate slabs, 4 runs: from 2.8 min (at most 96 atoms, 1 face) to 12 min (at most 96 atoms, 12 faces) on 16 vCPUs (AMD EPYC), summing to 29 min.", "r²SCAN relaxation in a fixed cell, 9 runs (spin-polarised, cell with vacuum): from 2.1 min (92 atoms, 16 k-points, 2 steps) to 9.3 min (115 atoms, 20 k-points, 9 steps) on 16 vCPUs (AMD EPYC), summing to 40 min.", "r²SCAN single point, 12 runs (spin-polarised): from 23 s (23 atoms, 120 k-points) to 7.2 min (138 atoms, 36 k-points, cell with vacuum) on 16 vCPUs (AMD EPYC), summing to 30 min.", "r²SCAN single point with band energies, 3 runs (spin-polarised): from 13 s (23 atoms, 75 k-points, bands at 1 k-point) to 7.3 min (115 atoms, 42 k-points, bands at 14 k-points, cell with vacuum) on 16 vCPUs (AMD EPYC), summing to 11 min.", "r²SCAN single point with band energies (23 atoms, 30 k-points, bands at 1 k-point, spin-polarised): 23 s on 4 vCPUs (AMD EPYC).", "HSE06 single point with band energies (23 atoms, 30 k-points, bands at 4 k-points, spin-polarised): 50 s on 16 vCPUs (AMD EPYC).", "HSE06 single point, 2 runs (69 atoms, spin-polarised, cell with vacuum): 5.1 min (4 k-points) and 11 min (9 k-points) on 16 vCPUs (AMD EPYC).", "HSE06 single point (92 atoms, 9 k-points, spin-polarised, cell with vacuum): 9.6 min on 32 vCPUs (AMD EPYC).", "Together these used 39 vCPU-hours.", "These runs were for 3 cuts of its faces together."]}}